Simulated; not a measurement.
{"formula": "LaFe2SiB", "space_group": "I4mm", "property": "plasma frequency and Fermi velocity", "method": {"name": "r²SCAN", "program": "The DFT code and BoltzTraP2 26.3.1", "known_error": "In our tests on 28 metals, its plasma frequencies missed the measured ones by 13% in the median and were mostly too high, most of all in the magnets Fe and FeSn, at 1.7 and 2.6 times the measured."}, "notes": ["BoltzTraP2 interpolated the bands from 330 irreducible k-points. The sums over the Fermi surface are at 300 K, without spin–orbit coupling. The plasma frequency is Drude's, unscreened. All electrons are taken to have one mean free path λ, which isn't calculated. Correlations that make electrons heavier are left out.", "These are the figures of the magnetic order that is given, and can change much with that order.", "The remaining notes are on the crystal's structure and ground state.", "r²SCAN puts the magnetic metals Cr, Fe and Co too low in energy beside many of their compounds, so one that has been made can seem unstable, most of all where that element is among its competing phases.", "r²SCAN can give a metal moments that are too large, or that the real one lacks, and can choose the wrong order."], "caution": "The crystal's structure or ground state is in some doubt; see the notes after the results.", "values": {"plasma_frequency_eV": 2.02, "rms_fermi_velocity_1e5_m_per_s": 2.14, "resistivity_times_mean_free_path_1e-16_ohm_m2": 29.0, "lowest_plasma_frequency_eV": 1.68, "highest_plasma_frequency_eV": 2.18, "resistivity_times_mean_free_path_along_best_axis_1e-16_ohm_m2": 26.6, "resistivity_times_mean_free_path_along_worst_axis_1e-16_ohm_m2": 35.6}, "structure": {"cell": {"a": 3.664, "c": 11.565}, "sites": [["La", "2a", 0, 0, 0], ["Fe", "4b", 0, 0.5, 0.2277], ["Si", "2a", 0, 0, 0.3513], ["B", "2a", 0, 0, 0.652]], "relaxed_in": "r²SCAN", "starting_structure": "a calculated one from the Open Quantum Materials Database"}, "ground_state": {"method": "r²SCAN", "program": "dft", "energy_above_hull_meV_per_atom": 168, "magnetic_order": "antiferromagnetic", "kind_of_order_is_decided_in_this_method": false}, "notes_on_the_results": {"notes": ["The plasma frequency is 2.18 eV in the ab plane and 1.68 along c, with a root mean square of 2.02. On their own k-mesh, these sums have 0.53 states per eV and atom at the Fermi level.", "The resistivity times λ is 26.6 × 10⁻¹⁶ Ω m² in the ab plane and 35.6 along c, with a harmonic mean of 29.0.", "The remaining notes are on the crystal's structure and ground state.", "The magnetic order is undecided, since the lowest states are too close to rank with confidence."]}, "run_times": {"this_property": ["r²SCAN single point with band energies, 5 runs (10 atoms, 800 k-points, spin-polarised): from 18 s (bands at 140 k-points) to 43 s (bands at 60 k-points) on 16 vCPUs, summing to 2.7 min.", "BoltzTraP2, band interpolation and Boltzmann transport, 3 runs (10 atoms, 12 bands): from 5 s (140 irreducible k-points) to 6 s (330 irreducible k-points) on 4 vCPUs (AMD EPYC), summing to 17 s.", "Together these used 45 vCPU-minutes."]}}